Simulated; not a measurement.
{"formula": "Mn2O3F", "space_group": "Amm2", "property": "band gap", "method": {"name": "HSE06, without phonons or spin–orbit coupling", "program": "dft", "known_error": "In our tests on 44 magnetic insulators of 3d metals, HSE06 missed the measured gap, mostly an edge of absorption, by 0.7 eV on average, and was usually too wide."}, "notes": ["Whether the gap is direct is judged in the zone of the magnetic cell, which is twice as large as the crystal's primitive cell and folds its bands.", "The remaining notes are on the crystal's structure and ground state.", "r²SCAN+U can choose the wrong magnetic order, or give one to a crystal that really has none."], "values": {"band_gap_eV": 1.71, "gap_type": "indirect", "least_direct_gap_eV": 2.33, "sizes_of_the_largest_moments_within_atomic_spheres_μB": {"Mn": 3.25}}, "structure": {"cell": {"a": 2.887, "b": 6.184, "c": 6.99}, "sites": [["Mn", "2a", 0, 0, 0], ["Mn", "2b", 0.5, 0, 0.4695], ["O", "2a", 0, 0, 0.3043], ["O", "4e", 0.5, 0.1989, 0.9854], ["F", "2a", 0, 0, 0.6619]], "relaxed_in": "r²SCAN+U (U = 1.7 eV on Mn)", "starting_structure": "a calculated one from the Materials Project"}, "ground_state": {"method": "r²SCAN+U", "program": "dft", "energy_above_hull_meV_per_atom": 34, "band_gap_eV": 0.64, "magnetic_order": "antiferromagnetic"}, "run_times": {"this_property": ["HSE06 single point with band energies (12 atoms, 72 k-points, bands at 3 k-points, spin-polarised): 35 s on 16 vCPUs (AMD EPYC)."]}}